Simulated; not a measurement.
{"formula": "Cu3OF5", "space_group": "P-1", "property": "magnetic ground state among collinear orders", "method": {"name": "r²SCAN", "program": "dft", "known_error": "On insulators without a U in our tests, it told rightly whether a magnet has a net moment or is an antiferromagnet in 124 of 135, missed measured ordered moments by 0.4 μB on average, and gave an order to 9 of 22 that really have none. Its competing phases and elements may have used any of our builds. Put on one zero, their energies agreed within 0.13 meV per atom in nine of ten, but about one magnetic run in fifty ended in another state."}, "notes": ["The moments are spins alone, and a site's is that within a sphere whose radius is about 0.4 of its atom's shortest bond.", "A label such as Cu2 counts that element's sites, in the structure's order."], "caution": "Some of these results are doubtful; see the notes after them.", "structure": {"cell": {"a": 5.265, "b": 5.647, "c": 7.113, "alpha": 78.88, "beta": 75.46, "gamma": 73.93}, "sites": [["Cu", "1a", 0, 0, 0], ["Cu", "1b", 0, 0, 0.5], ["Cu", "2i", 0.3124, 0.3042, 0.1569], ["Cu", "2i", 0.3433, 0.3437, 0.6712], ["O", "2i", 0.0904, 0.0865, 0.2073], ["F", "2i", 0.014, 0.5935, 0.1742], ["F", "2i", 0.2347, 0.2069, 0.4922], ["F", "2i", 0.2995, 0.7109, 0.4876], ["F", "2i", 0.3612, 0.9698, 0.8625], ["F", "2i", 0.4595, 0.4773, 0.8455]], "relaxed_in": "r²SCAN", "starting_structure": "a calculated one from the Materials Project"}, "values": {"magnetic_order": "antiferromagnetic", "kind_of_order_is_decided_in_this_method": true, "net_moment_μB_per_formula_unit": 0.0, "site_moments_μB": {"Cu2": [0.97, -0.97], "Cu3": [0.63, -0.63], "Cu4": [0.75, -0.75], "O": [0.04, -0.04], "F2": [0.03, -0.03], "F3": [0.03, -0.03], "F4": [0.04, -0.04]}, "list_of_orders": [{"order": "the ground state's order (spins opposed in all of the Cu2–Cu3 pairs at 3.10 Å, all of the Cu4–Cu4 pairs at 3.14 Å, none of the Cu3–Cu4 pairs at 3.39 Å, all at 3.49 Å, all of the Cu2–Cu4 pairs at 3.53 Å and all of the Cu3–Cu4 pairs at 3.57 Å)", "energy_meV_per_magnetic_atom": -19.9}, {"order": "spins opposed in none of the Cu2–Cu3 pairs at 3.10 Å, none of the Cu4–Cu4 pairs at 3.14 Å, all of the Cu3–Cu4 pairs at 3.39 Å, all at 3.49 Å, all of the Cu2–Cu4 pairs at 3.53 Å and all of the Cu3–Cu4 pairs at 3.57 Å", "energy_meV_per_magnetic_atom": -7.7}, {"order": "spins opposed in none of the Cu2–Cu3 pairs at 3.10 Å, all of the Cu4–Cu4 pairs at 3.14 Å, all of the Cu3–Cu4 pairs at 3.39 Å, none at 3.49 Å, all of the Cu2–Cu4 pairs at 3.53 Å and none of the Cu3–Cu4 pairs at 3.57 Å", "energy_meV_per_magnetic_atom": -4.0}, {"order": "spins opposed in all of the Cu2–Cu3 pairs at 3.10 Å, none of the Cu4–Cu4 pairs at 3.14 Å, none of the Cu3–Cu4 pairs at 3.39 Å, none at 3.49 Å, all of the Cu2–Cu4 pairs at 3.53 Å and none of the Cu3–Cu4 pairs at 3.57 Å", "energy_meV_per_magnetic_atom": 0}]}, "ground_state": {"method": "r²SCAN", "program": "dft", "energy_above_hull_meV_per_atom": 81}, "notes_on_the_results": {"notes": ["By their coarse meshes of k-points, the list's energies can be several meV off.", "Another structure of this formula, one from the Materials Project in space group P-1 too but with its atoms arranged differently, lies 10 meV per atom below the crystal.", "Spins are opposed in all of the Cu2–Cu3 pairs at 3.09 Å and in all of the Cu4–Cu4 pairs at 3.12 Å. The spins form alternating (010) layers, 1.7 to 1.9 Å apart.", "This is the lowest state found from 44 collinear starts. The list's distances and energies, per magnetic atom, are from rougher runs with fewer k-points, on the structure relaxed from parallel spins. With the two compared states relaxed and with the full k-points, this state lies 22 meV per magnetic atom below the state that parallel spins led to. Some spins of a parallel start turned over by themselves, so there is no relaxed parallel state to compare with. One of the rougher runs did end with its spins parallel, at +13.5 on the list's scale. The list leaves out further states, from −3.9 up. The atoms that count as magnetic here are 5/6 of the Cu.", "Without a U, the gap in r²SCAN of a compound with moments on an open d shell can be several times too narrow."]}}